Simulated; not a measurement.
{"what": "The least recoil energy that knocks N off a surface, as in sputtering and in the ion step of plasma atomic layer etching", "surface": "β-Si₃N₄(0001) with 6.0 OH and 6.0 NH per nm²", "kick": "It's given to the N atom, along the outward normal.", "series": "Other records change the material, its ending, the modifier, its coverage, the kicked atoms or the angle.", "method": "Born–Oppenheimer molecular dynamics in plane-wave PAW DFT, with r²SCAN in VASP, a cutoff of 400 eV and no dipole correction. It has Γ alone, Gaussian smearing of 0.08 eV, whose free energy it follows, and the PAW files H, N, O and Si.", "search": "The kicked atoms are given one common velocity, and the rest start still, at 0 K. Velocity Verlet moves them on VASP's forces, with no thermostat and a time step that keeps each move under about 0.1 Å. As bonds stretch, the electrons are solved again from spin-polarised starts, and a lower state is taken. A trial near the threshold then goes back to about where that state became the lower. The energy that it still gains is added to the outward motion of the kicked atoms and their ligands. A trial ends once the leading atom has turned back, or has come clear, with whatever it carries, by 2.5 Å more than the covalent radii's sum and at least 4 Å, or by 0.8 Å less once it's over the whole slab and pulled by under 0.2 eV/Å. One that does neither in 1.6 ps or 700 steps, or that nears the slab's next image, counts as not leaving. One that is clear counts as leaving if it has energy to spare. That is its kinetic energy along the normal, less the binding that remains and the numerical drift of the total energy, of which a hot molecule, or one with atoms that weren't kicked, is charged only its rise's share. The binding comes from the slab and the fragment calculated apart, each neutral and as it stands. Kicks are tried until one that takes it off and one that doesn't lie within 6%. That assumes that a stronger kick never does less, which can fail where the atom runs into others or can take them with it. Where that seemed likely, a weaker kick was tried too.", "limits": "This is one site and one direction, and counts only the first flight. What leaves is taken to be neutral, and the electrons stay in their lowest state that was found. Their total spin is free to change, which a real flight may be too quick for, and would then cost more. There are no vibrations, which would spread the threshold, and no spin–orbit coupling, which would lower it for a heavy open-shell atom. It isn't the ion energy at which sputtering begins, since an ion passes on only part of its energy, and that has to be turned outwards.", "check_against_measurements": "Three thresholds in r²SCAN were checked against electron-beam damage. A threshold's largest part is the energy to free an atom, which was checked by 24 elements' cohesive energies, without zero-point or spin–orbit terms. In r²SCAN those are a mean of 0.36 eV (6%) off, and the differences between elements 0.51 eV (25%), of which 94% have the right sign. The three thresholds meet the marks that were set beforehand, and those differences miss theirs, of 20%. Neither check has a surface of this sort, so it's unchecked.", "slab": "H₃₆N₆₀O₉Si₄₅, over 150 Å². The slab was cut from the bulk crystal, with five atomic planes. Its lowest layers are held at the bulk's places, and their cut bonds are capped with H. Its top was annealed with the learned potential PET-MAD-S 1.6, and r²SCAN+rVV10 then chose among several forms. The crystal's own narrow channels run straight through the slab, to its held back. Its lowest empty level lies at its back. A search found a rearranged form of the unmodified surface that r²SCAN+rVV10 puts 5.17 eV a cell lower, which wasn't used. Its lattice is r²SCAN+rVV10's, from our DFT code. Its free atoms were relaxed in r²SCAN in VASP, to a largest force of 0.03 eV/Å.", "threshold_in_r²SCAN": {"eV": 13.8, "between_eV": [13.43, 14.17], "found": "as the middle of those two kicks, to within 2.7%", "the_N_leaves_just_above_it_as": "N", "ratio_to_the_frozen_removal_energy": 1.18}, "the_kicked_atoms": {"about": "In r²SCAN, before the kick. Bonds are judged by distance, up to 1.25 times the covalent radii's sum, but none is counted between a compound's cations, and only one for an H on a non-metal. Bader's charges scatter by about 0.1 e between like atoms.", "kicked_mass_Da": 14.0, "depth_of_the_N_under_the_highest_atom_Å": 1.18, "bonds_to_the_rest_Å": {"N–Si": [1.72, 1.72, 1.72]}, "Bader_charges_e": {"the_kicked_N": -2.3, "mean_of_the_atoms_that_hold_it": {"Si": 3.11}}, "the_slab's_gap_on_these_k_points_eV": 5.01}, "frozen_removal_energy": {"about": "The energy to take the kicked atoms far away with every atom frozen, theirs and the slab's, as single points on the r²SCAN structure. The slab and the free atoms are each neutral, and each the lowest that a few starting spins led to. The other methods start from r²SCAN's electronic states, and only rVV10 has long-range dispersion. Nothing relaxes, so it's more than a desorption energy.", "eV": {"r²SCAN": 11.67, "r²SCAN+rVV10": 11.76, "PBEsol": 11.86, "RPBE": 10.93, "HSE06": 11.7}, "the_methods": "agree that it costs energy", "spread_eV": 0.93, "spread_%_of_r²SCAN's": 8.0, "moments_in_r²SCAN_μB": {"free N": 3, "the slab that is left": 1.0}}, "trials_in_r²SCAN": [{"kick_eV": 13.43, "outcome": "the N turned back", "after_fs": 58, "steps_calculated": 50, "highest_rise_Å": 2.37, "gained_by_changes_of_spin_state_eV": 0.18, "drift_of_the_total_energy_%_of_the_kick": 0.6}, {"kick_eV": 14.17, "outcome": "N leaves", "after_fs": 86, "steps_calculated": 72, "highest_rise_Å": 3.82, "kinetic_energy_along_the_normal_eV": 0.32, "binding_that_remains_eV": 0.04, "spare_eV": 0.19, "gained_by_changes_of_spin_state_eV": 0.12, "drift_of_the_total_energy_%_of_the_kick": 0.6}, {"kick_eV": 16.63, "outcome": "N leaves", "after_fs": 36, "steps_calculated": 43, "highest_rise_Å": 3.38, "kinetic_energy_along_the_normal_eV": 3.56, "binding_that_remains_eV": 0.11, "spare_eV": 3.4, "gained_by_changes_of_spin_state_eV": 0.01, "drift_of_the_total_energy_%_of_the_kick": 0.3}], "least_energy_of_a_particle_that_could_give_the_kick": {"about": "By the kinematics of one elastic head-on collision, from the r²SCAN threshold. They hold only for one direct hit from behind the atom, as by an electron that has crossed a thin foil, and aren't thresholds for a plasma's ions.", "an_ion_eV": {"He": 20.0, "Ne": 14.3, "Ar": 17.9, "Kr": 28.1, "Xe": 39.6}, "an_electron_keV": 81.6}, "tests_of_the_method": {"The frozen removal energy in r²SCAN on a shifted 2×2 mesh": {"eV": 11.66, "difference_eV": 0.0, "difference_%": 0.0}}, "structure": {"about": "In Å, with atoms counted from 0.", "cell": [[13.158, 0.0, 0.0], [-6.579, 11.395, 0.0], [0.0, 0.0, 22.3]], "symbols": ["Si", "Si", "Si", "Si", "Si", "Si", "Si", "Si", "Si", "N", "N", "N", "N", "N", "N", "N", "N", "N", "N", "N", "N", "Si", "Si", "Si", "Si", "Si", "Si", "Si", "Si", "Si", "N", "N", "N", "N", "N", "N", "N", "N", "N", "N", "N", "N", "Si", "Si", "Si", "Si", "Si", "Si", "Si", "Si", "Si", "N", "N", "N", "N", "N", "N", "N", "N", "N", "N", "N", "N", "Si", "Si", "Si", "Si", "Si", "Si", "Si", "Si", "Si", "N", "N", "N", "N", "N", "N", "N", "N", "N", "N", "N", "N", "Si", "Si", "Si", "Si", "Si", "Si", "Si", "Si", "Si", "N", "N", "N", "N", "N", "N", "N", "N", "N", "N", "N", "N", "H", "H", "H", "H", "H", "H", "H", "H", "H", "H", "H", "H", "H", "H", "H", "H", "H", "H", "H", "H", "H", "H", "H", "H", "H", "H", "H", "O", "O", "O", "H", "H", "H", "O", "O", "O", "H", "H", "H", "O", "O", "O", "H", "H", "H"], "positions": [[1.52, 2.207, 3.197], [1.52, 9.804, 3.197], [8.099, 6.006, 3.197], [3.908, 4.011, 3.197], [10.487, 0.212, 3.197], [-2.672, 7.809, 3.197], [1.152, 5.177, 3.197], [7.731, 1.378, 3.197], [7.731, 8.975, 3.197], [2.193, 3.798, 3.197], [8.772, 0.0, 3.197], [-4.386, 7.597, 3.197], [-0.203, 9.989, 3.197], [6.376, 6.19, 3.197], [-0.203, 2.392, 3.197], [4.609, 2.426, 3.197], [4.609, 10.023, 3.197], [-1.97, 6.225, 3.197], [-4.406, 10.375, 3.197], [2.173, 6.577, 3.197], [8.752, 2.779, 3.197], [5.059, 1.591, 4.649], [5.059, 9.188, 4.649], [-1.52, 5.39, 4.649], [-3.908, 11.183, 4.649], [2.672, 7.384, 4.649], [9.251, 3.586, 4.649], [-1.152, 10.017, 4.649], [5.427, 6.218, 4.649], [-1.152, 2.42, 4.649], [4.386, 0.0, 4.649], [4.386, 7.597, 4.649], [-2.193, 3.798, 4.649], [0.203, 5.205, 4.649], [6.782, 1.406, 4.649], [6.782, 9.003, 4.649], [1.97, 1.372, 4.649], [1.97, 8.969, 4.649], [8.549, 5.171, 4.649], [4.406, 4.818, 4.649], [10.985, 1.02, 4.649], [-2.173, 8.617, 4.649], [1.505, 2.21, 6.096], [1.505, 9.806, 6.096], [8.083, 6.008, 6.096], [3.913, 3.997, 6.096], [10.493, 0.198, 6.096], [-2.666, 7.796, 6.096], [1.161, 5.189, 6.096], [7.74, 1.391, 6.096], [7.74, 8.988, 6.097], [2.193, 3.798, 6.119], [8.772, 0.0, 6.119], [-4.386, 7.597, 6.119], [-0.222, 9.993, 6.1], [6.357, 6.194, 6.1], [-0.222, 2.396, 6.101], [4.615, 2.409, 6.1], [4.615, 10.005, 6.1], [-1.964, 6.207, 6.1], [-4.394, 10.39, 6.101], [2.185, 6.591, 6.1], [8.764, 2.793, 6.1], [5.079, 1.588, 7.563], [5.079, 9.184, 7.564], [-1.5, 5.386, 7.564], [-3.914, 11.203, 7.564], [2.665, 7.404, 7.563], [9.243, 3.606, 7.563], [-1.165, 10.002, 7.563], [5.414, 6.203, 7.563], [-1.165, 2.405, 7.564], [4.386, 0.001, 7.667], [4.386, 7.597, 7.667], [-2.193, 3.799, 7.667], [0.22, 5.227, 7.549], [6.8, 1.429, 7.549], [6.8, 9.026, 7.549], [1.942, 1.377, 7.549], [1.942, 8.973, 7.549], [8.521, 5.175, 7.549], [4.416, 4.792, 7.549], [10.995, 0.994, 7.549], [-2.163, 8.591, 7.549], [1.536, 2.218, 9.015], [1.536, 9.814, 9.016], [8.115, 6.017, 9.015], [3.89, 4.021, 9.015], [10.469, 0.222, 9.015], [-2.689, 7.819, 9.016], [1.152, 5.158, 9.015], [7.732, 1.36, 9.015], [7.732, 8.957, 9.015], [2.193, 3.799, 9.142], [8.772, 0.0, 9.142], [-4.386, 7.598, 9.142], [-0.168, 10.012, 8.971], [6.411, 6.213, 8.97], [-0.168, 2.415, 8.971], [4.571, 2.446, 8.97], [4.571, 10.043, 8.971], [-2.007, 6.245, 8.971], [-4.404, 10.334, 8.971], [2.175, 6.535, 8.971], [8.754, 2.737, 8.971], [4.546, 1.866, 2.36], [4.546, 9.463, 2.36], [-2.033, 5.664, 2.36], [-3.89, 10.602, 2.359], [2.69, 6.803, 2.359], [9.268, 3.005, 2.359], [-0.657, 10.323, 2.36], [5.922, 6.525, 2.36], [-0.657, 2.727, 2.36], [1.971, 1.461, 2.0], [1.971, 9.058, 2.0], [8.55, 5.26, 2.0], [4.328, 4.775, 2.0], [10.907, 0.976, 2.0], [-2.251, 8.573, 2.0], [0.28, 5.159, 2.0], [6.859, 1.361, 2.0], [6.859, 8.958, 2.0], [4.103, 1.824, 9.635], [4.104, 9.421, 9.635], [-2.474, 5.623, 9.636], [-3.632, 10.24, 9.635], [2.948, 6.44, 9.634], [9.527, 2.643, 9.635], [-0.473, 10.729, 9.635], [6.107, 6.93, 9.635], [-0.473, 3.131, 9.635], [2.062, 1.391, 10.322], [2.061, 8.987, 10.322], [8.641, 5.19, 10.321], [1.872, 0.439, 10.256], [1.872, 8.035, 10.256], [8.452, 4.237, 10.257], [4.344, 4.89, 10.321], [10.923, 1.092, 10.321], [-2.236, 8.689, 10.322], [5.264, 5.203, 10.254], [11.843, 1.403, 10.255], [-1.316, 9.001, 10.256], [0.173, 5.116, 10.322], [6.751, 1.319, 10.32], [6.752, 8.915, 10.321], [-0.557, 5.757, 10.256], [6.02, 1.958, 10.25], [6.022, 9.555, 10.254]], "held_atoms": [0, 1, 2, 3, 4, 5, 6, 7, 8, 9, 10, 11, 12, 13, 14, 15, 16, 17, 18, 19, 20, 21, 22, 23, 24, 25, 26, 27, 28, 29, 30, 31, 32, 33, 34, 35, 36, 37, 38, 39, 40, 41, 105, 106, 107, 108, 109, 110, 111, 112, 113, 114, 115, 116, 117, 118, 119, 120, 121, 122], "kicked_atoms": [93], "direction_of_the_kick": [0, 0, 1], "moves_of_over_0.2_Å_by_the_end_of_the_trial_at_14.17_eV": {"Si 84": [-0.17, 0.21, -0.03], "Si 87": [0.36, 0.12, 0.26], "Si 90": [-0.06, -0.25, -0.03], "N 93": [0.32, -0.2, 3.82], "N 98": [-0.2, -0.17, 0.14], "N 103": [-0.01, -0.25, 0.01], "H 126": [-0.08, 0.13, 0.13], "H 131": [-0.26, -0.1, 0.02], "O 132": [-0.18, 0.39, 0.07], "H 135": [-0.16, 0.41, 0.3], "H 136": [-0.16, 0.02, 0.17], "O 138": [0.6, -0.1, 0.27], "H 141": [0.49, 0.1, 0.24], "H 147": [0.17, 0.04, 0.18]}}, "run_times": ["r²SCAN relaxation in VASP (150 atoms): 2,514 s on 32 vCPUs (AMD EPYC).", "single point in VASP (r²SCAN), 6 runs (149 to 150 atoms): 70 to 617 s each on 32 vCPUs (AMD EPYC, Intel Xeon).", "single points of a free atom or molecule in VASP, in several spin states (r²SCAN) (1 atoms): 18 s on 16 vCPUs (AMD EPYC).", "a leg of a r²SCAN trajectory in VASP, 5 runs (150 atoms): 565 to 4,587 s each on 32 vCPUs (AMD EPYC, Intel Xeon).", "single points in VASP (r²SCAN, r²SCAN+rVV10, PBEsol, RPBE), 2 runs (149 to 150 atoms): 112 to 735 s each on 32 vCPUs (AMD EPYC).", "single points of a free atom or molecule in VASP, in several spin states (r²SCAN, r²SCAN+rVV10, PBEsol, RPBE) (1 atoms): 28 s on 16 vCPUs (AMD EPYC).", "r²SCAN single point in VASP, with Bader's charges by critic2 (150 atoms): 269 s on 32 vCPUs (AMD EPYC).", "single points in VASP (r²SCAN, HSE06), 2 runs (149 to 150 atoms): 563 to 880 s each on 32 vCPUs (AMD EPYC).", "single points of a free atom or molecule in VASP, in several spin states (r²SCAN, HSE06) (1 atoms): 52 s on 16 vCPUs (AMD EPYC)."]}